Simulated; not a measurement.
{"formula": "Ga2S3", "space_group": "Cc", "property": "the optical frequencies, with the atoms that move in each", "method": {"name": "lattice dynamics at Γ, starting from the crystal as relaxed in r²SCAN+rVV10", "program": "our DFT code", "run_in": "r²SCAN+rVV10", "as_run": ["Our DFT code calculated the vibrations at Γ from displacements in r²SCAN+rVV10, for the relaxed crystal."], "in_general": "The harmonic frequencies at the zone centre of the primitive cell are calculated in the ground state's own method and magnetic order, for a metal or an insulator. They leave out the longitudinal shift, anharmonicity and the rest of the zone, so they can't show that a crystal is stable. Against 15 or more crystals' measurements, r²SCAN's and HSE06's highest frequency was typically 2 or 3% off, more if soft. Our DFT code gives the force constants, or VASP the forces on displaced atoms, from which our own scripts take them. The scripts impose the crystal's symmetry and the acoustic sum rule, and find the modes."}, "notes": ["Our DFT code calculated the vibrations at Γ from displacements in r²SCAN+rVV10, for the relaxed crystal."], "structure": {"cell": {"a": 11.124, "b": 6.401, "c": 7.024, "beta": 121.02}, "sites": [["Ga", "4a", 0, 0.0678, 0], ["Ga", "4a", 0.1588, 0.4025, 0.4913], ["S", "4a", 0.0269, 0.4158, 0.108], ["S", "4a", 0.205, 0.0862, 0.634], ["S", "4a", 0.3626, 0.4074, 0.1158]], "relaxed_in": "r²SCAN+rVV10", "starting_structure": "a measured one from the Crystallography Open Database"}, "values": {"lowest_optical_vibration_at_Γ_in_cm⁻¹": 73, "highest_vibration_at_Γ_without_the_longitudinal_shift_in_cm⁻¹": 406}, "notes_on_the_results": {"notes": ["Optical vibrations at Γ in cm⁻¹, each with the element that has the largest share of its kinetic energy: 73 (60% Ga), 82 (65% Ga), 89 (71% S), 100 (73% Ga), 116 (76% Ga), 117 (62% S), 143 (58% Ga), 147 (67% Ga), 150 (52% Ga), 159 (65% Ga), 176 (55% S), 235 (87% S), 269 (56% Ga), 281 (54% S), 289 (55% S), 307 (72% S), 323 (80% S), 330 (84% S), 331 (79% S), 334 (80% S), 350 (88% S), 351 (94% S), 352 (96% S), 388 (69% S), 388 (66% S), 406 (79% S), 406 (79% S). In a polar crystal these are the transverse frequencies.", "Each element's frequency in cm⁻¹, if one of its atoms moved in every primitive cell, all in step, with the other atoms held, as a root mean square over sites and directions: Ga 210 and S 286. The root mean square of all the frequencies at Γ, with the three acoustic ones as zero, is 258 cm⁻¹."]}, "run_times": {"this_calculation": ["Our DFT code, r²SCAN+rVV10 finite-difference Γ-point phonons with their ground state (10 atoms, 72 k-points): 52 s on 16 vCPUs (AMD EPYC)."]}}